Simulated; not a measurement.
{"formula": "C13H11NO", "space_group": "P-1", "property": "electric field gradients and quadrupole couplings", "method": {"name": "r²SCAN+rVV10", "program": "dft", "known_error": "In our tests on 74 crystals, 83 quadrupole couplings of various elements lay typically 10% from the measured ones, and within 25% four times in five, though small ones can be far off."}, "notes": ["The gradients are for atoms at rest. Vzz is the tensor's principal value of largest size. A coupling is the size of eQVzz/h, for the isotope's tabulated quadrupole moment Q (Stone, IAEA, INDC(NDS)-0833, 2021). A site's number counts its element's sites in the structure's order.", "Our tests had no ²H, and no ¹⁴N in a molecule. Where water or a CH₃, NH₃ or NH₄ group turns, a measured coupling is an average, and can be far smaller.", "The remaining notes are on the crystal's structure and ground state.", "In a crystal of molecules, the gap in r²SCAN+rVV10 was typically 35 to 45% narrower than by G₀W₀ in our tests."], "values": {"sites": {"C1": {"Vzz_1e21_V_per_m2": 2.6, "asymmetry": 0.2}, "C2": {"Vzz_1e21_V_per_m2": 2.54, "asymmetry": 0.24}, "C3": {"Vzz_1e21_V_per_m2": 3.06, "asymmetry": 0.07}, "C4": {"Vzz_1e21_V_per_m2": -3.08, "asymmetry": 0.09}, "C5": {"Vzz_1e21_V_per_m2": 3.04, "asymmetry": 0.12}, "C6": {"Vzz_1e21_V_per_m2": 3.11, "asymmetry": 0.03}, "C7": {"Vzz_1e21_V_per_m2": 2.93, "asymmetry": 0.17}, "C8": {"Vzz_1e21_V_per_m2": 2.72, "asymmetry": 0.3}, "C9": {"Vzz_1e21_V_per_m2": 2.91, "asymmetry": 0.17}, "C10": {"Vzz_1e21_V_per_m2": 3.41, "asymmetry": 0.12}, "C11": {"Vzz_1e21_V_per_m2": 2.3, "asymmetry": 0.59}, "C12": {"Vzz_1e21_V_per_m2": 3.26, "asymmetry": 0.62}, "C13": {"Vzz_1e21_V_per_m2": 3.12, "asymmetry": 0.16}, "H1": {"Vzz_1e21_V_per_m2": 2.91, "asymmetry": 0.07, "isotope": "2H", "quadrupole_coupling_size_MHz": 0.201, "highest_NQR_line_MHz": 0.154}, "H2": {"Vzz_1e21_V_per_m2": 3.31, "asymmetry": 0.19, "isotope": "2H", "quadrupole_coupling_size_MHz": 0.228, "highest_NQR_line_MHz": 0.182}, "H3": {"Vzz_1e21_V_per_m2": 2.82, "asymmetry": 0.07, "isotope": "2H", "quadrupole_coupling_size_MHz": 0.195, "highest_NQR_line_MHz": 0.15}, "H4": {"Vzz_1e21_V_per_m2": 2.85, "asymmetry": 0.06, "isotope": "2H", "quadrupole_coupling_size_MHz": 0.197, "highest_NQR_line_MHz": 0.151}, "H5": {"Vzz_1e21_V_per_m2": 2.82, "asymmetry": 0.08, "isotope": "2H", "quadrupole_coupling_size_MHz": 0.195, "highest_NQR_line_MHz": 0.15}, "H6": {"Vzz_1e21_V_per_m2": 2.89, "asymmetry": 0.05, "isotope": "2H", "quadrupole_coupling_size_MHz": 0.2, "highest_NQR_line_MHz": 0.153}, "H7": {"Vzz_1e21_V_per_m2": 2.84, "asymmetry": 0.04, "isotope": "2H", "quadrupole_coupling_size_MHz": 0.196, "highest_NQR_line_MHz": 0.149}, "H8": {"Vzz_1e21_V_per_m2": 2.88, "asymmetry": 0.06, "isotope": "2H", "quadrupole_coupling_size_MHz": 0.199, "highest_NQR_line_MHz": 0.152}, "H9": {"Vzz_1e21_V_per_m2": 2.89, "asymmetry": 0.05, "isotope": "2H", "quadrupole_coupling_size_MHz": 0.2, "highest_NQR_line_MHz": 0.153}, "H10": {"Vzz_1e21_V_per_m2": 2.88, "asymmetry": 0.06, "isotope": "2H", "quadrupole_coupling_size_MHz": 0.199, "highest_NQR_line_MHz": 0.152}, "H11": {"Vzz_1e21_V_per_m2": 2.89, "asymmetry": 0.06, "isotope": "2H", "quadrupole_coupling_size_MHz": 0.2, "highest_NQR_line_MHz": 0.153}, "O": {"Vzz_1e21_V_per_m2": -15.3, "asymmetry": 0.26, "isotope": "17O", "quadrupole_coupling_size_MHz": 9.46, "highest_NQR_line_MHz": 2.8}, "N": {"Vzz_1e21_V_per_m2": -7.26, "asymmetry": 0.26, "Vzz_axis": "at 88° to the line to its nearest atom, an H", "isotope": "14N", "quadrupole_coupling_size_MHz": 3.59, "highest_NQR_line_MHz": 2.92}}}, "structure": {"cell": {"a": 5.334, "b": 7.477, "c": 12.247, "alpha": 72.1, "beta": 80.07, "gamma": 89.83}, "sites": [["C", "2i", 0.0257, 0.2223, 0.3883], ["C", "2i", 0.0769, 0.6814, 0.8049], ["C", "2i", 0.1354, 0.6916, 0.6882], ["C", "2i", 0.1463, 0.2441, 0.1532], ["C", "2i", 0.2085, 0.1801, 0.8145], ["C", "2i", 0.2171, 0.1833, 0.6998], ["C", "2i", 0.2472, 0.1479, 0.3461], ["C", "2i", 0.3099, 0.1586, 0.2293], ["C", "2i", 0.3736, 0.6476, 0.3562], ["C", "2i", 0.379, 0.6539, 0.2415], ["C", "2i", 0.4117, 0.2608, 0.8444], ["C", "2i", 0.4213, 0.2562, 0.9661], ["C", "2i", 0.425, 0.2702, 0.6143], ["H", "2i", 0.0218, 0.7885, 0.5202], ["H", "2i", 0.0331, 0.2707, 0.9973], ["H", "2i", 0.0453, 0.111, 0.8802], ["H", "2i", 0.0615, 0.1162, 0.678], ["H", "2i", 0.206, 0.6197, 0.8638], ["H", "2i", 0.2118, 0.578, 0.4226], ["H", "2i", 0.223, 0.5911, 0.2174], ["H", "2i", 0.308, 0.6309, 0.6581], ["H", "2i", 0.3736, 0.078, 0.4047], ["H", "2i", 0.4299, 0.2736, 0.5248], ["H", "2i", 0.4811, 0.0987, 0.1981], ["O", "2i", 0.374, 0.7409, 0.0006], ["N", "2i", 0.1902, 0.2512, 0.0354]], "relaxed_in": "r²SCAN+rVV10", "starting_structure": "a measured one from the Crystallography Open Database"}, "ground_state": {"method": "r²SCAN+rVV10", "program": "dft", "energy_above_hull_meV_per_atom": 158, "magnetic_order": "none"}, "notes_on_the_results": {"notes": ["By Löwdin's projections, N's p orbital along the axis of Vzz holds 1.59 electrons, and the two across it 1.24 each on average. These counts move charge from anions to cations, so they compare only between sites with like neighbours, and to about 0.03 electron. In our tests such counts followed large changes of a gradient, but not always those of about 10%.", "The remaining notes are on the crystal's structure and ground state.", "Its volume ends 8% smaller and its cell's b ends 6% shorter than in the measured structure from which it began. The calculation leaves out thermal and zero-point expansion."]}, "run_times": {"this_property": ["r²SCAN+rVV10 single point with electric field gradients (52 atoms, 96 k-points): 23 s on 16 vCPUs (AMD EPYC).", "r²SCAN+rVV10 single point (52 atoms, 96 k-points): 31 s on 16 vCPUs (AMD EPYC).", "Together these used 14 vCPU-minutes."]}}